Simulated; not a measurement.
{"formula": "Ba3InN", "space_group": "C2/m", "property": "orbital make-up of the electronic states", "method": {"name": "r²SCAN+rVV10, with Löwdin's projections of the states", "program": "our DFT code", "known_error": "In our tests on 61 crystals, our DFT code and VASP agreed within 0.05 eV on a centre and 1 point on a share nine times in ten, but another choice of orbitals often changes a share by 10 to 60% of itself, and typically moves a centre by 0.1 eV, or by 0.3 for an early metal's d and 0.7 for a metal's p."}, "notes": ["Our DFT code projects the states on free atoms' orbitals, made orthogonal by Löwdin's method, and our own script averages over energy, so counts and shares are approximate.", "A shell's centre is the mean energy of the middle 80% of its filled states, over all its element's atoms, and its marks are the means around their 10% and 90% points. Its count includes its share of the bonds, so a formally empty shell has one too.", "What a shell has below the lowest energy that is counted, as in the 2s bands of N, O and F, is left out, so its count can be short.", "Energies are from the Fermi level, and states are counted down to −12 eV, or −17 for Ba 5p and In 5s. A shell may have gaps between its marks, so its centre is a mean and needn't be a level. Weight in a distant band can pull a mark far out, and the centre too.", "Densities of states are of both spins, and are converged to about 5%, except beside narrow peaks and in dips. Those at the Fermi level are averaged over about 0.1 eV, so beside a steep edge they take in its tail.", "The rest of the states lies in shells that aren't named, such as most elements' outer s, or in no orbital, as between the atoms. Most metals' empty p shells aren't projected on, so their neighbours' counts and shares take in part of that weight.", "The empty d shell of Ba is projected on for the shares, and not for the counts.", "The d shell of Ba is wide enough to take in part of the neighbours' states, so its weight at the Fermi level can be too high.", "These states are calculated without spin–orbit coupling, which would split Ba 5p and In 5p.", "The remaining notes are on the crystal's structure and ground state.", "r²SCAN+rVV10 can give a metal moments that are too large, or that the real one lacks, and can choose the wrong order."], "values": {"filled_shells": {"Ba 5p": {"electrons_per_atom": 5.9, "centre_eV": -13.61, "lower_mark_eV": -14.5, "upper_mark_eV": -12.8}, "In 5s": {"electrons_per_atom": 1.7, "centre_eV": -4.83, "lower_mark_eV": -5.4, "upper_mark_eV": -4.1}, "In 5p": {"electrons_per_atom": 2.9, "centre_eV": -0.65, "lower_mark_eV": -1.6, "upper_mark_eV": -0.2}, "N 2p": {"electrons_per_atom": 4.7, "centre_eV": -1.75, "lower_mark_eV": -2.1, "upper_mark_eV": -1.1}}, "states_at_the_fermi_level_per_eV_per_atom": 0.41, "mean_states_per_eV_per_atom_in_ranges_from_the_fermi_level": {"−1.5 to 0 eV": 0.61, "−0.3 to 0 eV": 0.6, "0 to 0.3 eV": 0.42, "0 to 1.5 eV": 0.49}, "shares_at_the_fermi_level_percent": {"In 5p": 49, "Ba 5d": 35, "N 2p": 4, "In 5s": 1, "the rest": 10}, "states_at_the_fermi_level_per_eV_per_atom_of_its_element": {"Ba 5d": 0.24, "In 5s": 0.015, "In 5p": 1.01, "N 2p": 0.086}}, "structure": {"cell": {"a": 13.318, "b": 7.867, "c": 6.749, "beta": 95.15}, "sites": [["Ba", "4i", 0.1553, 0, 0.2802], ["Ba", "8j", 0.0797, 0.2311, 0.765], ["In", "4i", 0.339, 0, 0.7483], ["N", "2a", 0, 0, 0], ["N", "2c", 0, 0, 0.5]], "relaxed_in": "r²SCAN+rVV10", "starting_structure": "a calculated one from the Alexandria database"}, "ground_state": {"method": "r²SCAN+rVV10", "program": "our DFT code", "energy_above_hull_meV_per_atom": 0, "magnetic_order": "antiferromagnetic"}, "notes_on_the_results": {"notes": ["Within 1.5 eV of the Fermi level the density of states, per eV and atom and averaged over about 0.1 eV, is highest (1.27) at the upper end of that range. Within 1.5 eV of the Fermi level it is lowest (0.051) at +0.90 eV."]}, "run_times": {"this_property": ["Our DFT code, r²SCAN+rVV10 single point with density of states, 2 runs (20 atoms, 6×6×6 k-mesh, 10×10×10 k-mesh for the density of states, spin-polarised): 13 to 17 min each on 16 vCPUs (AMD EPYC).", "Of these, the runs added for the analysis of the shells (methods run: r²SCAN+rVV10) used 3.4 vCPU-hours.", "Of these, the runs added for the analysis of the Fermi level (methods run: r²SCAN+rVV10) used 4.6 vCPU-hours.", "A calculation may also rest on runs that weren't added for it."]}}